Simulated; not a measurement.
{"formula": "UNiZn", "space_group": "P-62m", "property": "a calculation that gave no result", "of": {"calculation": "small strains"}, "method": {"name": "small strains, for the crystal as relaxed in r²SCAN", "program": "The DFT code for the ground state"}, "notes": ["The remaining notes are on the crystal's structure and ground state.", "A partly filled 5f shell has several states in r²SCAN, and a calculation can end in one that is up to 0.1 eV per atom above the lowest, with another gap and another ranking of the magnetic orders. In our tests, r²SCAN's volumes for metals with moments on uranium ran from 4% too small to 7% too large.", "DFT can miss strong correlation in the 5f bands of uranium, so the real states at the Fermi level may be quite different.", "r²SCAN can give a metal moments that are too large, or that the real one lacks, and can choose the wrong order."], "caution": "The crystal's structure or ground state is in some doubt; see the notes after the results.", "structure": {"cell": {"a": 6.563, "c": 4.076}, "sites": [["U", "3f", 0.4263, 0, 0], ["Ni", "1a", 0, 0, 0], ["Ni", "2d", "1/3", "2/3", 0.5], ["Zn", "3g", 0.7719, 0, 0.5]], "relaxed_in": "r²SCAN", "starting_structure": "a calculated one from the Open Quantum Materials Database"}, "ground_state": {"method": "r²SCAN", "program": "dft", "energy_above_hull_meV_per_atom": 46, "magnetic_order": "antiferromagnetic"}, "notes_on_the_results": {"notes": ["A strained cell's electrons did not reach self-consistency.", "The remaining notes are on the crystal's structure and ground state.", "The ground state's moments on uranium are the spins alone, without the orbital moments that spin–orbit coupling brings. The real moments on uranium, and their order, may be quite different, and in many such metals they vanish.", "In its magnetic order, a distortion shifts atoms by up to 0.01 Å, which is averaged out in the structure that is given.", "Spin–orbit coupling takes the ground state's density of states at the Fermi level from 0.63 to 0.76 per eV per atom."]}, "run_times": {"this_calculation": ["r²SCAN relaxation in a fixed cell for the elastic constants, with its SCF unconverged, 5 runs (18 atoms, 9×9×9 k-mesh, spin-polarised): 16 to 37 min each on 16 vCPUs (AMD EPYC), summing to 1.9 h.", "r²SCAN relaxation in a fixed cell for the elastic constants (18 atoms, 9×9×9 k-mesh, spin-polarised, 5 steps): 46 min on 16 vCPUs (AMD EPYC).", "Together these used 43 vCPU-hours."]}}